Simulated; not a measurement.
{"formula": "Co2NiZn", "space_group": "P4mm", "property": "altermagnetism and spin splitting", "method": {"name": "r²SCAN", "program": "dft", "known_error": "Its classing of a given order agreed with a second analysis for all 137 antiferromagnets in our tests, so it is as sure as the calculated order and structure."}, "notes": ["The remaining notes are on the crystal's structure and ground state.", "r²SCAN puts the magnetic metals Cr, Fe and Co too low in energy beside many of their compounds, so one that has been made can seem unstable, most of all where that element is among its competing phases.", "r²SCAN can give a metal moments that are too large, or that the real one lacks, and can choose the wrong order."], "structure": {"cell": {"a": 2.543, "c": 6.976}, "sites": [["Co", "1a", 0, 0, 0], ["Co", "1b", 0.5, 0.5, 0.237], ["Ni", "1a", 0, 0, 0.4767], ["Zn", "1b", 0.5, 0.5, 0.7312]], "relaxed_in": "r²SCAN", "starting_structure": "a calculated one from the Alexandria database"}, "values": {"is_altermagnet": false, "largest_spin_moment_within_a_sphere_μB": 2.02}, "ground_state": {"method": "r²SCAN", "program": "dft", "energy_above_hull_meV_per_atom": 88, "magnetic_order": "antiferromagnetic"}, "notes_on_the_results": {"notes": ["In the calculated order, spins are parallel out to 3.60 Å, and opposed in all of the Co1–Ni pairs at 3.65 Å and in none at 4.19 Å. An element's sites are numbered as they come in the structure. The real crystal's pattern can be another.", "It isn't an altermagnet, since a translation takes one spin's atoms to the other's, which makes the two spins' bands the same at every k-point. None of the orders that were searched is one."]}}